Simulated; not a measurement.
{"formula": "LaTe3", "space_group": "Cmcm", "property": "sound speeds, the Debye temperature, and rough estimates of the thermal conductivity", "method": {"name": "Christoffel's equation for sound, starting from the crystal as relaxed in vdW-DF-cx", "program": "VASP 6.6.1", "run_in": "vdW-DF-cx", "by_quantity": ["Debye temperature, longitudinal speed of sound, transverse speed of sound: vdW-DF-cx, from the elastic constants"], "in_general": "The elastic constants, from strained cells in the ground state's own method, give the speeds and the Debye temperature. Cahill's model gives the conductivity of a glass, and Slack's formula a rough one for the crystal, with no scattering calculated and the anharmonicity guessed from Poisson's ratio. In our test on 51 measured crystals, with r²SCAN's elastic constants, Slack's was typically off by a factor of 2.6, either way. The ground state's own program gives the stresses. Our own scripts fit the elastic constants to them, and apply the published formulas."}, "caution": "Some of these results are doubtful; see the notes after them.", "structure": {"cell": {"a": 4.39, "b": 26.057, "c": 4.386}, "sites": [["La", "4c", 0, 0.1685, 0.25], ["Te", "4c", 0, 0.2961, 0.25], ["Te", "4c", 0, 0.5696, 0.25], ["Te", "4c", 0, 0.9307, 0.25]], "relaxed_in": "vdW-DF-cx", "starting_structure": "a calculated one from the Materials Project"}, "values": {"longitudinal_sound_speed_of_a_polycrystal_in_km/s": 3.33, "shear_sound_speed_of_a_polycrystal_in_km/s": 1.89, "Debye_mean_of_the_sound_speeds_in_km/s": 2.01, "highest_sound_speed_in_any_direction_in_km/s": 4.4, "lowest_sound_speed_in_any_direction_in_km/s": 1.53, "acoustic_impedance_of_a_polycrystal_in_MRayl": 23.0, "Debye_temperature_from_the_elastic_constants_in_K": 190, "least_lattice_thermal_conductivity_at_300_K_by_Cahill's_model_in_W/(m_K)": 0.39, "lattice_thermal_conductivity_at_300_K_by_Slack's_formula_in_W/(m_K)": null}, "notes_on_the_results": {"notes": ["Sound, from the elastic constants by VASP's vdW-DF-cx: in a polycrystal 3.33 km/s lengthwise and 1.89 in shear, from a bulk modulus of 43.7 GPa, a shear modulus of 24.5 GPa and a density of 6.91 g/cm³. Its acoustic impedance is 23.0 MRayl.", "The three waves' speeds in km/s are 3.76, 2.80 and 1.53 along a; 2.77, 1.53 and 1.53 along b. Over all directions they range from 1.53 to 4.40.", "Debye temperature: 190 K, from a mean speed of 2.01 km/s, which is over the single crystal's directions and weights the slowest waves most.", "Cahill's model gives 0.39 W/(m K) at 300 K for the conductivity that its lattice would have as a glass, which is roughly the least that it could have.", "In vdW-DF-cx it is a metal, whose electrons carry and scatter heat, so Slack's estimate is left out.", "A strain moves atoms by up to 0.08 Å, so a constant may depend on the strain's size."]}, "run_times": {"this_calculation": ["The learned potential PET-OMat, finite-difference Hessian to precondition DFT's relaxation, 7 runs (8 atoms): 9 to 16 s each on 4 vCPUs, summing to 71 s.", "VASP, vdW-DF-cx relaxation in a fixed cell for the elastic constants, 7 runs (8 atoms, 16×16×16 k-mesh): from 33 min (2 steps) to 2.2 h (3 steps) on 16 vCPUs, summing to 11 h.", "VASP, vdW-DF-cx single point for the elastic constants (8 atoms, 16×16×16 k-mesh): 27 min on 16 vCPUs (AMD EPYC).", "Together these used 190 vCPU-hours."]}}